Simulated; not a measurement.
{"formula": "Sr2Pd7ZnP3", "space_group": "I-4m2", "property": "Bader charges", "method": {"name": "r²SCAN, with Bader's analysis of the density", "program": "our DFT code", "known_error": "In our tests on over 100 crystals, our DFT code's and VASP's mean charges of an element differed by 0.01 e in the median, and by about 0.3 e at most, in perchlorates, where our DFT code's match a calculation with all the electrons."}, "notes": ["Sites are numbered by element in the order of the structure's list, and are given only where an element's atoms differ by 0.05 e or more.", "A Bader charge is not an oxidation state: in a salt it's usually smaller, and in an alloy it also counts how the atoms share the space.", "Our own script averages the atoms' charges, and gives any maximum of the density on a bond between two like atoms of a non-metal or metalloid to those atoms.", "Electrons between the atoms, as in an electride, count as an atom's unless the density has a maximum there."], "structure": {"cell": {"a": 4.177, "c": 26.049}, "sites": [["Sr", "4e", 0, 0, 0.3381], ["Pd", "2a", 0, 0, 0], ["Pd", "4e", 0, 0, 0.2081], ["Pd", "4f", 0, 0.5, 0.0671], ["Pd", "4f", 0, 0.5, 0.5679], ["Zn", "2b", 0, 0, 0.5], ["P", "2c", 0, 0.5, 0.25], ["P", "4e", 0, 0, 0.1159]], "relaxed_in": "r²SCAN", "starting_structure": "a calculated one, made by putting other elements into a structure from the Materials Project or the Crystallography Open Database and relaxing it with the learned potential PET-OMat"}, "values": {"mean_charges_e": {"Sr": 1.41, "Pd": -0.27, "Zn": 0.52, "P": -0.48}, "charges_of_unlike_sites_e": {"Pd1": -0.2, "Pd2": -0.41, "Pd3": -0.22, "Pd4": -0.22, "P1": -0.58, "P2": -0.42}, "mean_basin_volumes_Å3": {"Sr": 16.8, "Pd": 18.4, "Zn": 12.0, "P": 17.6}}, "ground_state": {"method": "r²SCAN", "program": "our DFT code", "energy_above_hull_meV_per_atom": 15, "magnetic_order": "none"}, "run_times": {"this_property": ["Our DFT code, r²SCAN single point with Bader charges (13 atoms, 400 k-points): 52 s on 4 vCPUs (AMD EPYC)."]}}